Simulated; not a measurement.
{"formula": "YAgS2", "space_group": "I4_1md", "property": "relaxed structure and formation energy", "method": {"name": "r²SCAN", "program": "dft", "known_error": "On compounds other than oxides and halides in our tests, it missed measured formation enthalpies by 0.06 eV per atom and volumes by 1.6% on average. Its competing phases and elements may have used any of our builds. Put on one zero, their energies agreed within 0.13 meV per atom in nine of ten, but about one magnetic run in fifty ended in another state."}, "notes": ["The hull is built from a list of measured and predicted phases of these elements, in the same method. Most of those were relaxed by a learned potential and then loosely by DFT, which in a few left the potential's cell as it was.", "In our tests the cohesive energies of 22 transition metals missed by 0.4 eV per atom on average, and a compound carries its elements' errors in proportion.", "A label such as S1 counts that element's sites, in the structure's order.", "The formation energy is relative to fcc Ag, hcp Y (ferromagnetic in r²SCAN, unlike the real metal; the moments lower that metal by about 40 meV per Y atom) and orthorhombic S₈.", "r²SCAN puts Cu's and Ag's filled d levels too high, so such a compound's gap is typically 0.6 to 1.1 eV too narrow, and can close."], "values": {"formation_energy_eV_per_atom": -1.545, "energy_above_hull_meV_per_atom": 21, "cohesive_energy_eV_per_atom": 4.77, "band_gap_eV": 1.3, "gap_is_direct": false, "least_direct_gap_eV": 2.56, "density_g_per_cm3": 4.93, "volume_Å3_per_atom": 21.99, "magnetic_order": "none", "dimensions_of_bonding": 3, "is_polar": true, "nearest_neighbours_Å": {"Ag–S": 2.72, "Y–S": 2.72}, "neighbours": {"Ag": "5 S (2 at 2.72, 1 at 2.76 and 2 at 2.80 Å) [AgS₅ square pyramid]", "Y": "6 S (3 at 2.72, 2 at 2.73 and 1 at 2.77 Å) [YS₆ octahedron, angles 84 to 96°]", "S1": "3 Y (2 at 2.72 and 1 at 2.77 Å) and 3 Ag (2 at 2.72 and 1 at 2.76 Å)", "S2": "3 Y (1 at 2.72 and 2 at 2.73 Å) and 2 Ag at 2.80 Å"}, "shortest_distances_of_other_pairs_Å": {"Ag–Y": 3.72}, "lowest_mixture_of_other_formulas": [{"formula": "Y2S3", "space_group": "Ia-3", "share_of_atoms": 0.625, "formation_energy_eV_per_atom": -2.408, "structure_is_by_analogy": true}, {"formula": "Ag2S", "space_group": "Cmcm", "share_of_atoms": 0.375, "formation_energy_eV_per_atom": -0.125, "structure_is_from": "the Materials Project"}], "energy_above_that_mixture_meV_per_atom": 7}, "structure": {"cell": {"a": 5.425, "c": 11.956}, "sites": [["Ag", "4a", 0, 0, 0], ["Y", "4a", 0, 0, 0.4629], ["S", "4a", 0, 0, 0.2312], ["S", "4a", 0, 0, 0.6902]], "relaxed_in": "r²SCAN", "before_relaxation": {"source": "a calculated one from the Alexandria database", "space_group": "Cc", "cell": {"a": 7.681, "b": 7.695, "c": 7.17, "beta": 122.32}, "sites": [["Ag", "4a", 0, 0.161, 0], ["Y", "4a", 0.0821, 0.3751, 0.6003], ["S", "4a", 0.3131, 0.378, 0.0602], ["S", "4a", 0.3459, 0.1141, 0.6504]]}}, "notes_on_the_results": {"notes": ["DFT reaches this structure both by itself and after a learned potential has taken the relaxation's first steps. No distortion of lower symmetry was looked for, except any that an order of spins or orbitals brings, so the crystal may be unstable against one.", "The crystal's relaxation began in space group Cc with 8 atoms in the primitive cell, and ended within 0.03 Å of the higher symmetry of space group I4_1md.", "Through its 5 S, Ag shares edges with 6 Y, and corners with 8 Ag (Ag–S–Ag 95 to 171°) and 3 Y. Through its 6 S, Y shares edges with 6 Ag and 4 Y, and corners with 3 Ag and 4 Y (Y–S–Y 169 to 171°).", "The crystal lies 21 meV per atom above another structure of this formula, one built by analogy with a form of YCuS₂, in space group Pnma. That structure has a formation energy of −1.566 eV per atom and 22.8 Å³ per atom, and is listed with 16 atoms in its primitive cell. On its own mesh of k-points, that structure's gap is 2.6 eV in r²SCAN.", "The Y₂S₃ in the mixture lies 9 meV per atom below a measured form, which is in space group P2_1/m (COD 4030479).", "No moments survive from a start with parallel spins.", "The band gap is indirect, from the zone-boundary point k = (0.5, 0.5, 0) to Γ. The least direct gap lies at Γ. Here k is in the reciprocal axes of the conventional cell."]}, "run_times": {"relaxation_and_ground_state": ["The learned potential PET-MAD, first guess at the structure, which DFT may not use (8 atoms): 14 s on 4 vCPUs (AMD EPYC).", "r²SCAN single point, 2 runs (8 atoms, 60 k-points, spin-polarised): 18 to 30 s each on 4 vCPUs (Intel Xeon).", "r²SCAN relaxation, 4 runs (8 atoms): from 13 s (32 k-points, 5 steps) to 66 s (60 k-points, 15 steps) on 4 vCPUs (Intel Xeon), summing to 2.1 min.", "r²SCAN relaxation (8 atoms, 200 k-points, 9 steps): 50 s on 16 vCPUs (Intel Xeon).", "r²SCAN single point with band energies, 2 runs (8 atoms, 60 k-points): 14 s (bands at 15 k-points) and 22 s (bands at 90 k-points) on 4 vCPUs (Intel Xeon).", "Together these used 28 vCPU-minutes."]}}